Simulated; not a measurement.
{"formula": "BiSc2MoO8", "space_group": "Cmmm", "property": "relaxed structure and formation energy", "method": {"name": "r²SCAN", "program": "dft", "known_error": "On oxides and halides in our tests, it missed measured formation enthalpies by 0.07 eV per atom and volumes by 1% on average. Its competing phases and elements may have used any of our builds. Put on one zero, their energies agreed within 0.13 meV per atom in nine of ten, but about one magnetic run in fifty ended in another state."}, "notes": ["The values with spin–orbit coupling rest on a further run, with no atom moved. All the others leave it out. In our tests on four compounds of Pb, formation energies lay 0.12 eV per atom below measured enthalpies on average without the coupling, and 0.03 below with it.", "The hull is built from a list of measured and predicted phases of these elements, in the same method. Most of those were relaxed by a learned potential and then loosely by DFT, which in a few left the potential's cell as it was.", "In our tests the cohesive energies of 22 transition metals missed by 0.4 eV per atom on average, and a compound carries its elements' errors in proportion.", "Without spin–orbit coupling, which lowers free atoms of Tl, Pb, Bi and Po, the cohesive energy is too high.", "The states at the Fermi level are averaged over about 0.1 eV.", "A label such as O1 counts that element's sites, in the structure's order.", "The formation energy is relative to rhombohedral Bi, hcp Sc (ferromagnetic in r²SCAN, unlike the real metal; the moments lower that metal by about 40 meV per Sc atom), bcc Mo and O₂ molecules.", "Our list of phases has no other structure of this formula, so none was compared."], "caution": "Some of these results are doubtful; see the notes after them.", "structure": {"cell": {"a": 6.711, "b": 6.867, "c": 6.477}, "sites": [["Bi", "2a", 0, 0, 0], ["Sc", "4l", 0, 0.5, 0.256], ["Mo", "2d", 0, 0, 0.5], ["O", "4g", 0.3158, 0, 0], ["O", "4h", 0.286, 0, 0.5], ["O", "8n", 0, 0.1909, 0.2804]], "relaxed_in": "r²SCAN", "before_relaxation": {"source": "a calculated one from the Alexandria database", "space_group": "Cmmm", "cell": {"a": 6.784, "b": 6.964, "c": 6.574}, "sites": [["Bi", "2a", 0, 0, 0], ["Sc", "4l", 0, 0.5, 0.2577], ["Mo", "2d", 0, 0, 0.5], ["O", "4g", 0.3197, 0, 0], ["O", "4h", 0.2888, 0, 0.5], ["O", "8n", 0, 0.1917, 0.2823]]}}, "values": {"formation_energy_eV_per_atom": -2.526, "energy_above_hull_meV_per_atom": 103, "cohesive_energy_eV_per_atom": 5.75, "band_gap_eV": 0.0, "states_at_fermi_level_per_eV_per_atom": 0.14, "unenhanced_sommerfeld_coefficient_mJ_per_K2_per_mol_of_atoms": 0.32, "density_g_per_cm3": 5.82, "volume_Å3_per_atom": 12.44, "magnetic_order": "none", "formation_energy_with_spin_orbit_eV_per_atom": -2.485, "band_gap_with_spin_orbit_eV": 0.0, "states_at_fermi_level_with_spin_orbit_per_eV_per_atom": 0.14, "dimensions_of_bonding": 3, "is_polar": false, "nearest_neighbours_Å": {"Mo–O": 1.92, "Sc–O": 2.07, "Bi–O": 2.12}, "neighbours": {"Bi": "6 O (2 at 2.12 and 4 at 2.24 Å) [BiO₆ octahedron, angles 72 to 108°]", "Sc": "6 O (2 at 2.07, 2 at 2.13 and 2 at 2.14 Å) [ScO₆ octahedron, angles 73 to 101°]", "Mo": "6 O (2 at 1.92 and 4 at 1.93 Å) [MoO₆ octahedron, angles 85 to 95°]", "O1": "2 Sc at 2.07 Å and 1 Bi at 2.12 Å", "O2": "1 Mo at 1.92 Å and 2 Sc at 2.14 Å", "O3": "1 Mo at 1.93 Å, 1 Sc at 2.13 Å and 1 Bi at 2.24 Å"}, "shortest_distances_of_other_pairs_Å": {"Sc–Sc": 3.16, "Bi–Mo": 3.24, "Sc–Mo": 3.71, "Bi–Sc": 3.74}, "lowest_mixture_of_other_formulas": [{"formula": "Bi3ScMo2O12", "space_group": "C2/c", "share_of_atoms": 0.5, "formation_energy_eV_per_atom": -2.095, "structure_is_from": "the Materials Project"}, {"formula": "Sc2O3", "space_group": "Ia-3", "share_of_atoms": 0.301, "formation_energy_eV_per_atom": -3.857, "structure_is_from": "the Materials Project"}, {"formula": "Sc2Mo3O12", "space_group": "Pbcn", "share_of_atoms": 0.157, "formation_energy_eV_per_atom": -2.667, "structure_is_from": "the Materials Project"}, {"formula": "O2", "space_group": "C2/m", "share_of_atoms": 0.042, "formation_energy_eV_per_atom": -0.028, "structure_is_from": "the Materials Project"}], "energy_above_that_mixture_meV_per_atom": 103}, "notes_on_the_results": {"notes": ["A learned potential took the relaxation's first steps, and DFT finished it. Its relaxation looked for no distortion of lower symmetry, except any that an order of spins or orbitals brings. A separate calculation of its harmonic phonons, in the same method, gave an imaginary mode. That may mean that the crystal would distort at 0 K, but in a metal or a magnet it can also be only an error of that calculation. These values are for the structure as given.", "Through its 6 O, Bi shares edges with 2 Mo, and corners with 8 Sc. Through its 6 O, Sc shares edges with 2 Sc, and corners with 4 Bi and 4 Mo. Through its 6 O, Mo shares edges with 2 Bi, and corners with 8 Sc.", "No lower state came from starting with parallel spins."]}, "run_times": {"relaxation_and_ground_state": ["The learned potential PET-MAD, first guess at the structure, which DFT may not use (12 atoms): 14 s on 4 vCPUs (Intel Xeon).", "r²SCAN single point, 5 runs (12 atoms): from 8 s (144 k-points, light settings) to 22 s (600 k-points) on 4 vCPUs (AMD EPYC), summing to 69 s.", "r²SCAN relaxation (12 atoms, 256 k-points, 6 steps): 8 s on 16 vCPUs (AMD EPYC).", "r²SCAN single point with band energies (12 atoms, 300 k-points, bands at 244 k-points): 10 s on 16 vCPUs (AMD EPYC).", "r²SCAN single point with density of states (12 atoms, 180 k-points, 1,440-point k-mesh for the density of states): 10 s on 16 vCPUs (AMD EPYC).", "r²SCAN+SOC single point with density of states (12 atoms, 180 k-points, 1,440-point k-mesh for the density of states): 34 s on 16 vCPUs (AMD EPYC).", "Together these used 22 vCPU-minutes."]}}